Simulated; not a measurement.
{"formula": "Cs2LiRhCl6", "space_group": "P-3m1", "property": "Bader charges", "method": {"name": "r²SCAN+rVV10, with Bader's analysis of the density", "program": "our DFT code", "known_error": "In our tests on over 100 crystals, our DFT code's and VASP's mean charges of an element differed by 0.01 e in the median, and by about 0.3 e at most, in perchlorates, where our DFT code's match a calculation with all the electrons."}, "notes": ["A Bader charge is not an oxidation state: in a salt it's usually smaller, and in an alloy it also counts how the atoms share the space.", "Our own script averages the atoms' charges, and gives any maximum of the density on a bond between two like atoms of a non-metal or metalloid to those atoms.", "The remaining notes are on the crystal's structure and ground state.", "In our tests on compounds of Rh, Ir, Pd, Pt or Au with oxygen or a halogen, the gap in r²SCAN+rVV10 was typically 30 to 50% narrower than HSE06's, which may itself be too wide."], "values": {"mean_charges_e": {"Cs": 0.88, "Li": 0.91, "Rh": 1.0, "Cl": -0.61}, "mean_basin_volumes_Å3": {"Cs": 35.8, "Li": 3.4, "Rh": 13.2, "Cl": 28.7}}, "structure": {"cell": {"a": 7.099, "c": 5.964}, "sites": [["Cs", "2d", "1/3", "2/3", 0.246], ["Li", "1a", 0, 0, 0], ["Rh", "1b", 0, 0, 0.5], ["Cl", "6i", 0.1561, 0.8439, 0.7301]], "relaxed_in": "r²SCAN+rVV10", "starting_structure": "a calculated one, made by putting other elements into a structure from the Materials Project or the Crystallography Open Database and relaxing it with the learned potential PET-OMat"}, "ground_state": {"method": "r²SCAN+rVV10", "program": "our DFT code", "energy_above_hull_meV_per_atom": 0, "magnetic_order": "none"}, "run_times": {"this_property": ["Our DFT code, r²SCAN+rVV10 single point with Bader charges (10 atoms, 189 k-points): 26 s on 4 vCPUs (Intel Xeon)."]}}